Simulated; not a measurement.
{"formula": "Gd2CI", "space_group": "P6_3/mmc", "property": "Mössbauer parameters", "of": {"nucleus": "155Gd"}, "method": {"name": "r²SCAN", "program": "dft", "known_error": "In our tests its isomer shifts missed 17 measured ones by 0.02 mm/s on average, of a range of 0.7."}, "notes": ["The parameters are for atoms at rest. Velocities are for the γ ray of 86.5 keV. The coupling is eQVzz, for the ground level's tabulated quadrupole moment Q of +1270 mb (Stone, IAEA, INDC(NDS)-0833, 2021).", "The isomer shift is against a source in SmPd₃, from the density at the nucleus by a straight line that is fitted to the measured shifts of 17 sites. Thirteen of those sites are in closely related silicides, and none is in an oxide. In our tests on three metals, Vzz was 0.4 to 1.6 times the measured one.", "Spin–orbit coupling is left out, which can move the gradients at and beside Gd and I. In our tests it moved some heavy elements' by next to nothing, and Bi's in Bi₂Se₃ by over half.", "The gradients are those of the magnetic state, whose order, uneven filling of the orbitals or slight distortion can give a site a gradient or an asymmetry that the structure's symmetry forbids.", "The remaining notes are on the crystal's structure and ground state.", "r²SCAN can choose the wrong magnetic order in a metal."], "values": {"sites": {"Gd": {"isomer_shift_mm_per_s": 0.4, "quadrupole_coupling_mm_per_s": 4.91, "Vzz_1e21_V_per_m2": 11.2, "asymmetry": 0, "Vzz_axis": "along c"}}}, "structure": {"cell": {"a": 3.822, "c": 14.917}, "sites": [["Gd", "4f", "1/3", "2/3", 0.5848], ["C", "2a", 0, 0, 0], ["I", "2c", "1/3", "2/3", 0.25]], "relaxed_in": "r²SCAN", "starting_structure": "a calculated one from the Materials Project"}, "ground_state": {"method": "r²SCAN", "program": "dft", "energy_above_hull_meV_per_atom": 0, "magnetic_order": "ferromagnetic"}, "notes_on_the_results": {"notes": ["No hyperfine field is given, since in our tests at Eu and Gd its contact part was 3 to 8 times the whole measured field."]}, "run_times": {"this_property": ["r²SCAN single point with electric field gradients, 2 runs (8 atoms, spin-polarised): 37 s (1,445 k-points) and 69 s (2,646 k-points) on 16 vCPUs (AMD EPYC)."]}}